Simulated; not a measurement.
{"formula": "Cu2ZnSiTe2S2", "space_group": "C2", "property": "surface energy and band edges", "of": {"face": "(1 1 0)", "terminations": ["half a plane of Zn, with Te at 0.81 Å beneath it as cut", "half a plane of Zn, with S at 0.55 Å beneath it as cut"]}, "method": {"name": "r²SCAN on a slab, with HSE06 for the band edges that are marked so", "program": "dft", "known_error": "In our tests on ten faces, ionisation energies were on average 0.4 eV off in HSE06 and 0.8 in r²SCAN, and up to 1.1 and 1.7 too low (MgO), and seven faces' affinities 0.3 and 0.4 eV off on average, and up to 0.9 and 1.2; the surface energy is untested."}, "notes": ["The cut leaves half of one plane on each side, and a face that ends in a whole plane can have very different values.", "The cut breaks 2.9 Cu–S (2.30 Å), 2.9 Cu–Te (2.56 Å), 2.9 Zn–S (2.39 Å) and 2.9 Zn–Te (2.65 Å) bonds per nm², for the two new faces together.", "The slab's two sides differ, so its energy and stress are their means, and any pair of numbers is in the order of the terminations.", "The slab is bare and stoichiometric. A learned potential (PET-OMat) chose its cut and starting positions, from which r²SCAN relaxed it, with its middle held. A reconstruction may have been missed.", "The values leave out spin–orbit coupling.", "The remaining notes are on the crystal's structure and ground state.", "r²SCAN puts Cu's and Ag's filled d levels too high, so such a compound's gap is typically 0.6 to 1.1 eV too narrow, and can close."], "caution": "Some of these results are doubtful; see the notes after them.", "structure": {"cell": {"a": 12.405, "b": 5.602, "c": 5.575, "beta": 115.35}, "sites": [["Cu", "4c", 0.2496, 0, 0.3062], ["Zn", "2a", 0, 0.4745, 0], ["Si", "2b", 0, 0.0402, 0.5], ["Te", "4c", 0.1335, 0.7689, 0.871], ["S", "4c", 0.1192, 0.245, 0.383]], "relaxed_in": "r²SCAN", "starting_structure": "a calculated one from the Open Quantum Materials Database", "slab": {"atoms": 64, "thickness_A": 20.0, "surface_cell": {"a": 6.81, "b": 10.56, "gamma": 103.4}}}, "values": {"mean_surface_energy_J_per_m2": 0.44, "ionisation_energy_eV": [4.5, 5.38], "electron_affinity_eV": [3.39, 4.27], "ionisation_energy_hse06_eV": [4.92, 5.92], "electron_affinity_hse06_eV": [3.14, 4.13], "mean_tensile_surface_stress_averaged_over_directions_N_per_m": 0.1, "outer_atoms_move_out_from_slab_middle_A": [{"Zn": -0.76}, {"Zn": -1.63}]}, "ground_state": {"method": "r²SCAN", "program": "dft", "energy_above_hull_meV_per_atom": 54, "magnetic_order": "none"}, "notes_on_the_results": {"notes": ["Relaxing forms new Cu–Zn bonds of 2.48 Å.", "It moves Zn atoms by up to 2.1 Å, so the values are of a face that has rearranged, and may no longer end as it was cut."]}, "run_times": {"this_property": ["The learned potential PET-OMat, first guess at the structure, which DFT may not use (8 atoms): 10 s on 4 vCPUs (AMD EPYC).", "The learned potential PET-OMat, screening and relaxations of candidate slabs, 3 runs (at most 128 atoms): from 90 s (1 face) to 4.3 min (15 faces) on 16 vCPUs (AMD EPYC), summing to 7.8 min.", "r²SCAN relaxation in a fixed cell, 2 runs (cell with vacuum, 6 steps): 46 s (24 atoms, 9 k-points) and 2.2 min (48 atoms, 6 k-points) on 4 vCPUs (AMD EPYC 9R45).", "r²SCAN single point, 4 runs: from 12 s (8 atoms, 80 k-points) to 6.0 min (48 atoms, 6 k-points, cell with vacuum) on 4 vCPUs, summing to 7.2 min.", "r²SCAN relaxation in a fixed cell, 6 runs (cell with vacuum): from 24 s (32 atoms, 9 k-points, 5 steps) to 1.7 min (64 atoms, 6 k-points, 8 steps) on 16 vCPUs (AMD EPYC), summing to 6.2 min.", "r²SCAN single point, 12 runs: from 17 s (48 atoms, 4 k-points, cell with vacuum) to 4.9 min (64 atoms, 48 k-points, cell with vacuum) on 16 vCPUs (AMD EPYC), summing to 12 min.", "r²SCAN single point, 4 runs: from 18 s (16 atoms, 30 k-points) to 35 s (48 atoms, 3 k-points, cell with vacuum) on 4 vCPUs (AMD EPYC), summing to 97 s.", "r²SCAN single point with band energies, 4 runs (cell with vacuum): from 46 s (32 atoms, 16 k-points, bands at 28 k-points) to 2.1 min (64 atoms, 8 k-points, bands at 18 k-points) on 16 vCPUs, summing to 6.0 min.", "r²SCAN single point with band energies, 2 runs (8 atoms, bands at 1 k-point): 10 s (50 k-points) and 13 s (100 k-points) on 4 vCPUs (AMD EPYC).", "HSE06 single point with band energies (8 atoms, 100 k-points, bands at 3 k-points): 24 s on 16 vCPUs (AMD EPYC).", "HSE06 single point, 4 runs (cell with vacuum): from 45 s (24 atoms, 9 k-points) to 1.9 min (48 atoms, 4 k-points) on 16 vCPUs (AMD EPYC), summing to 5.6 min.", "Together these used 11 vCPU-hours.", "These runs were for 4 cuts of its faces together."]}}